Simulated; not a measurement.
{"formula": "PaRhSbH", "space_group": "P3m1", "property": "refractive index and optical absorption", "method": {"name": "r²SCAN with spin–orbit coupling, by independent particles, with the shift that would give HSE06's gap without the coupling, and without excitons, local fields or phonons", "program": "dft", "known_error": "In our tests it missed 15 measured gaps of compounds of Tl, Pb or Bi by 0.4 eV on average, mostly too low, and eight refractive indices were 4% too high."}, "notes": ["Each transition is smeared by 0.1 eV, which limits how well an onset is placed.", "The remaining notes are on the crystal's structure and ground state.", "Few compounds of Pa have been made, so a missing competing phase is likelier than usual.", "The ground state's two gaps alone don't show whether spin–orbit coupling has inverted the bands.", "With spin–orbit coupling a gap in r²SCAN is usually too narrow, unless the bands are inverted, so it needn't be nearer the real one than the gap without."], "caution": "The crystal's structure or ground state is in some doubt; see the notes after the results.", "structure": {"cell": {"a": 4.363, "c": 4.201}, "sites": [["Pa", "1a", 0, 0, 0], ["Rh", "1b", "1/3", "2/3", 0.3538], ["Sb", "1c", "2/3", "1/3", 0.5351], ["H", "1b", "1/3", "2/3", 0.9555]], "relaxed_in": "r²SCAN", "starting_structure": "a calculated one from the Alexandria database"}, "values": {"refractive_index_at_long_wavelengths": 5.53, "electronic_permittivity": 30.6, "refractive_index_at_589_nm": 4.18, "refractive_index_at_589_nm_by_polarisation": {"across c": 4.1, "along c": 4.36}, "birefringence_at_long_wavelengths": 0.441, "birefringence_at_589_nm": 0.263, "abbe_number": null, "onset_of_direct_absorption_at_1_per_μm_eV": 0.63, "onset_above_band_gap_eV": 0.24, "onset_of_direct_absorption_at_10_per_μm_eV": 0.77, "direct_absorption_at_589_nm_per_μm": 61, "efficiency_of_an_ideal_solar_cell_0.5_μm_thick_by_direct_absorption_percent": 8.3}, "ground_state": {"method": "r²SCAN", "program": "dft", "energy_above_hull_meV_per_atom": 5, "magnetic_order": "none"}, "notes_on_the_results": {"notes": ["Every transition is moved up by 0.35 eV, which without the coupling would make the least direct gap 0.82 eV, as in HSE06. The coupling narrows r²SCAN's least direct gap by 0.19 eV, to 0.28 eV, which the shift makes 0.63 eV. It narrows r²SCAN's band gap by 0.16 eV, and the same change turns the 0.55 eV in HSE06 into 0.39 eV.", "Up to 8 eV, the mean ε₂, smoothed by 0.1 eV, has a peak of 28 at 1.6 eV.", "Light of 589 nm lies above the direct gap, so the index there is the real part of a complex one, which we haven't tested and which can change fast with the wavelength. The mean index doesn't rise from 656 nm to 486, where it is 4.49 and 3.17, so it has no Abbe number.", "Sunlight (AM1.5G) offers 67.0 mA/cm² above the band gap of 0.39 eV, of which a film 500 nm thick on a mirror, with no reflection at its front, absorbs 61.2 by direct transitions. With only the radiative loss of a perfect absorber with that gap, a film's efficiency would be 8.3%. That is as uncertain as the absorption near the edge.", "Without the coupling, by the same functional and shift, absorption would reach 1 per μm at 0.82 eV, which is 0.27 eV above its band gap of 0.55 eV; at 589 nm the absorption would be 67 per μm and the index 4.33; a film's efficiency would be 13.6%.", "The shift exceeds the unshifted direct gap with the coupling, so the strength of the absorption near the edge is uncertain. The coupling could be strong enough here to have inverted the bands, which this crystal's symmetry wouldn't show. If it has, this isn't an ordinary insulator's spectrum. r²SCAN misplaces the f levels of Pa, so the transitions from or to them are unreliable.", "The remaining notes are on the crystal's structure and ground state.", "In r²SCAN, a gap as narrow as this crystal's is often half the real one, or less."]}, "run_times": {"this_property": ["r²SCAN single point (4 atoms, 144 k-points): 4 s on 4 vCPUs (AMD EPYC).", "HSE06 single point with band energies, 3 runs (4 atoms, 252 k-points): from 58 s (bands at 8 k-points) to 91 s (bands at 15 k-points) on 16 vCPUs (Intel Xeon), summing to 3.8 min.", "HSE06 single point (4 atoms, 252 k-points): 30 s on 16 vCPUs (Intel Xeon).", "r²SCAN+SOC single point with band energies (4 atoms, 252 k-points, with a search for the band edges over many further k-points): 7 s on 4 vCPUs (AMD EPYC).", "r²SCAN+SOC ground state and band symmetries (4 atoms, 6×6×6 k-mesh): 6 s on 16 vCPUs (AMD EPYC).", "r²SCAN+SOC single point with independent-particle optics (4 atoms, 486 k-points, 60,750-point k-mesh for the optics, 64 empty bands): 10 min on 32 vCPUs (AMD EPYC).", "r²SCAN single point with independent-particle optics (4 atoms, 486 k-points, 60,750-point k-mesh for the optics, 55 bands): 2.4 min on 16 vCPUs (Intel Xeon).", "r²SCAN single point with independent-particle optics (4 atoms, 576 k-points, 55 bands, k·p interpolation between the k-points): 15 s on 4 vCPUs (AMD EPYC).", "Together these used 7.3 vCPU-hours."]}}